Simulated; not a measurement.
{"formula": "CaLaMgNbO6", "space_group": "Cm", "property": "lattice thermal conductivity", "of": {"temperature_K": 300}, "method": {"name": "harmonic phonons by finite displacements in r²SCAN", "program": "Our DFT code for the forces and phonopy 4.13 for the interpolation, with our own scripts for the force constants and sums", "known_error": "In our tests of r²SCAN, 11 of 136 crystals with a measured structure had an imaginary mode, and in 7 crystals whose lowest mode was at 20i to 73i cm⁻¹, VASP's lay within 9 cm⁻¹ of it."}, "notes": ["Wavevectors q are in the reciprocal axes of the conventional cell.", "The remaining notes are on the crystal's structure and ground state.", "In a wide-gap oxide of Ti, V, Nb, Ta, Mo or W, the gap in r²SCAN is typically 0 to 15% below the measured edge of absorption, by our tests."], "values": {"conductivity_W_per_m_K": null}, "structure": {"cell": {"a": 9.667, "b": 5.579, "c": 5.591, "beta": 125.25}, "sites": [["Ca", "2a", 0, 0, 0], ["La", "2a", 0.4983, 0, 0.4675], ["Mg", "2a", 0.7498, 0, 0.2305], ["Nb", "2a", 0.248, 0, 0.7293], ["O", "2a", 0.0082, 0, 0.5885], ["O", "2a", 0.4931, 0, 0.8812], ["O", "4b", 0.1979, 0.2443, 0.4315], ["O", "4b", 0.3032, 0.2488, 0.0255]], "relaxed_in": "r²SCAN", "starting_structure": "a calculated one from the Alexandria database"}, "ground_state": {"method": "r²SCAN", "program": "our DFT code", "energy_above_hull_meV_per_atom": 6, "magnetic_order": "none"}, "notes_on_the_results": {"notes": ["No conductivity was calculated, since the Boltzmann equation needs every phonon to be real.", "There are imaginary modes at 2 of the 6 wavevectors that were calculated. The lowest calculated mode is 101i cm⁻¹ at the zone-boundary point q = (1, 0, 0). It has 58% of its kinetic energy on O, 28% on Ca and 13% on La. So the crystal would distort at 0 K, unless zero-point motion prevents it. Heat can make such a structure stable, which harmonic phonons can't show."]}, "run_times": {"this_property": ["Our DFT code, r²SCAN single point, 153 runs: from 10 s (10 atoms, 4×4×4 k-mesh) to 29 s (20 atoms, 32 k-points) on 4 vCPUs (AMD EPYC), summing to 51 min.", "Our DFT code, r²SCAN DFPT permittivity and Born charges with their ground state (10 atoms, 4×4×4 k-mesh, further k-points of its own for the field's response): 13 s on 16 vCPUs (Intel Xeon).", "phonopy, phonon spectrum and thermal properties from given force constants (10 atoms): 5 s on 4 vCPUs (Intel Xeon).", "phonopy, phonon density of states from given force constants (10 atoms): 3 s on 4 vCPUs (Intel Xeon).", "Together these used 3.5 vCPU-hours."]}}